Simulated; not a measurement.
{"step": "CHCC* → CH* + C2*", "face": "NbSi₂(10-12)", "about": "Part of a network of reactions for the thermal atomic layer deposition of NbSi2 on itself. The slab was cut from the crystal at rev-vdW-DF2's lattice (a = 4.810, c = 6.607 Å), and is 7.6 Å thick, with its lowest 52% of atoms held and Si outermost. In rev-vdW-DF2 it had the lowest surface energy, by only 1 to 3%, of 24 endings of 6 low-index faces that aren't polar, each in its smallest cell, at chemical potentials midway between those of the film's equilibria with its two neighbouring solids. In rev-vdW-DF2's tests of this slab with Cl, CO and an adatom, a finer k-mesh than the energies' moved an energy of adsorption by up to 0.006 eV (0.5%), a wider cell (where the site was the same) by 0.01 eV (1.0%), and more held layers by 0.03 eV (2.5%), where the percentages are of those energies' mean size.", "method": "Plane-wave PAW DFT in our DFT code. rev-vdW-DF2 made the structures and vibrations, from starts that learned potentials proposed, and r²SCAN+rVV10, optB88-vdW and RPBE are single points on those structures. optB88-vdW is close kin to rev-vdW-DF2, so their agreement shows little, and RPBE has no dispersion, so it binds large fragments too weakly. A star marks what is adsorbed. Each fragment is alone in its cell on a clean face, where a film that grows is crowded and rough. Energies are electronic, with no zero-point energy unless they say so. The slab is Nb27Si60, with its lowest 45 atoms held, in a cell of 1.53 nm² by 22.5 Å, with a dipole correction. Its k-mesh is 2×2 shifted for structures and 3×3 shifted for energies, which are extrapolated from a Gaussian smearing of 0.2 eV. Each energy had a search for lower electronic states. rev-vdW-DF2's also tested for a magnet, and the other methods have spin only where it found one. Wavenumbers are with the slab held still, so by the reduced mass the stretch of a bond to one of its atoms is too low, by up to about half where that atom is much the lighter. Reactants and products are each at their lowest found, and apart, from runs that aren't among those timed here. Atoms count as bonded within 1.22 times the sum of their covalent radii plus 0.1 Å, and hollows of different stacking aren't told apart.", "search": "The learned potential PET-MAD began 18 scans and 40 guesses with the bonds half made, and refined the lowest, which it also tried at 24 other places. Another learned potential climbed from 32 copies of the lowest tops. DFT tried 2 of the lowest paths, and a lower one may exist. Moves between sites and conformers are taken to be faster than the step. One calculator jumped between all these structures, which is the likely cause of any warning on its trajectory's energy.", "known_errors": ["Against 15 barriers of small molecules on Ru, Rh, Ir and NiAl, derived from measurements (three are those of functionals that match molecular beams, one of them RPBE), the mean absolute error was 0.41 eV (46% of the mean size) in rev-vdW-DF2, 0.50 (55%) in r²SCAN+rVV10, 0.35 (39%) in optB88-vdW and 0.16 (18%) in RPBE. On average rev-vdW-DF2 put the 7 from the gas 0.56 eV (77%) too low, the 5 splittings on the surface 0.29 eV (31%) too low and the 3 recombinations 0.28 eV (22%) too high. In rev-vdW-DF2, 29 differences between them of over 0.2 eV (0.87 on average) were 58% off, and 86% had the right sign. So rev-vdW-DF2 missed our pass mark (0.2 eV and 25%, with differences under 50% off and 85% right in sign). RPBE met it. Trends between faces are barely tested. No measured case had a halogen, a precursor or a large ligand, or was on Mo or a silicide.", "A random 162 steps were searched again on PET-MAD alone, about three times as hard and from another seed. In rev-vdW-DF2 its top was over 0.1 eV lower (about 14% of a typical barrier) in 24, and that much higher in 11. Only 10 of the lower ones were converged saddles that lead to the products, and those were at most 0.5 eV lower.", "As a test of the program alone, VASP made r²SCAN+rVV10 single points on the same structures for 1099 steps of smaller fragments without spin. Its barriers differed from our DFT code's by a mean 0.004 eV (0.6% of their mean size), and by at most 0.03."], "outcome": "The top is a saddle that was converged on DFT's forces, with a negative curvature along its mode. DFT relaxations from its two sides gave the structures before and after it. Those could stop at 0.05 eV/Å, so either may be a shelf and no true minimum.", "top_above_the_reactants_eV": {"rev-vdW-DF2": 1.38, "r²SCAN+rVV10": 1.42, "optB88-vdW": 1.39, "RPBE": 1.39, "range": "0.04 eV, 3% of their mean size (0.04 eV without RPBE)"}, "reaction_energy_eV": {"rev-vdW-DF2": 0.43, "r²SCAN+rVV10": 0.39, "optB88-vdW": 0.46, "RPBE": 0.4, "range": "0.07 eV, 17% of their mean size (0.07 eV without RPBE)", "signs": "agree"}, "rates": {"about": "By transition-state theory, at kT/h over the highest in free energy of the top and the two sides, with no tunnelling, diffusion or count of equivalent paths. Where two fragments meet, a constant is per site, and is to be multiplied by both coverages. The adsorbate's atoms vibrate harmonically on a rigid slab, with imaginary modes and those under 50 cm⁻¹ raised to that, which understates the entropy of what is loosely bound.", "°C": [200, 300, 400], "forward": {"rev-vdW-DF2_zero_point_change_to_the_top_eV": -0.07, "rev-vdW-DF2_prefactor_over_the_top_at_300_°C_per_s": "3.3e+12", "log10_rate_constant_per_s": {"rev-vdW-DF2": [-1.5, 1.0, 2.7], "r²SCAN+rVV10": [-2.0, 0.6, 2.4], "optB88-vdW": [-1.7, 0.8, 2.6], "RPBE": [-1.7, 0.8, 2.6], "range": [0.5, 0.4, 0.3], "range_without_RPBE": [0.5, 0.4, 0.3]}}, "backward": {"rev-vdW-DF2_zero_point_change_to_the_top_eV": -0.02, "rev-vdW-DF2_prefactor_over_the_top_at_300_°C_per_s": "5.4e+12", "log10_rate_constant_per_s": {"rev-vdW-DF2": [2.9, 4.6, 5.8], "r²SCAN+rVV10": [1.9, 3.8, 5.2], "optB88-vdW": [3.0, 4.7, 5.9], "RPBE": [2.3, 4.2, 5.5], "range": [1.1, 0.9, 0.7], "range_without_RPBE": [1.1, 0.9, 0.7]}}}, "in_rev-vdW-DF2": {"apart": {"CHCC*": "C to 2 Nb and 1 Si; C to 2 Nb; C to 1 Nb and 1 Si", "CH*": "C to 1 Nb and 2 Si", "C2*": "C to 2 Nb and 1 Si (×2)"}, "along_the_path": {"before": {"eV_against_the_top_on_the_structures_mesh": -1.21, "parting_C2–C3_Å": 1.43, "bonded": "C to 2 Nb and 1 Si; C to 2 Nb; C to 1 Nb and 1 Si"}, "top": {"eV_against_the_top_on_the_structures_mesh": 0.0, "parting_C2–C3_Å": 2.0, "bonded": "C to 2 Nb and 1 Si (×2); C to 1 Nb and 2 Si"}, "after": {"eV_against_the_top_on_the_structures_mesh": -0.52, "parting_C2–C3_Å": 2.8, "bonded": "C to 2 Nb and 1 Si; C to 1 Nb and 1 Si; C to 1 Nb and 2 Si"}}, "at_the_top": {"bonds_to_the_slab_Å": {"C1–Si(s)": [1.85], "C1–Nb(s)": [2.2, 2.41], "C2–Si(s)": [2.05], "C2–Nb(s)": [2.38, 2.45], "C3–Si(s)": [1.86, 2.02], "C3–Nb(s)": [2.32]}, "own_bonds_Å": {"C1–C2": 1.36, "C3–H4": 1.1}, "bader_charge_e": -3.18, "bader_charges_e": {"C1": -1.14, "C2": -0.73, "C3": -1.41, "H4": 0.09}, "work_function_eV": {"clean": 4.98, "with_it": 4.76}, "d_band_centre_of_the_bonded_atoms_when_clean_eV": 0.6, "largest_move_of_a_slab_atom_Å": 0.72, "wavenumbers_cm-1": "437i 299 351 420 457 473 518 630 831 884 1362 3018", "structure_Å": "C1 0.00 0.00 0.16; C2 0.40 1.29 0.22; C3 -1.15 2.56 0.30; H4 -1.03 2.50 1.39; Nb(s) -1.30 1.14 -1.53; Nb(s) 1.70 -0.06 -1.23; Si(s) -1.34 -1.25 -0.10; Si(s) 2.08 2.37 -0.25; Si(s) -0.48 4.01 -0.64; Si(s) -3.14 2.36 0.03"}}, "notes_on_the_results": {"doubts": ["CHCC* moves an atom of the slab by 1.02 Å, so it doesn't simply lie on the face as that was cut."]}, "run_times": ["a search for a fragment's poses with the learned potential PET-MAD (91 atoms): 377 s on 16 vCPUs (AMD EPYC).", "a search for a step's saddles with the learned potential PET-MAD (91 atoms): 508 s on 16 vCPUs (AMD EPYC).", "rev-vdW-DF2 search for a saddle and its ends in our DFT code, with the learned potential PET-MAD choosing the steps (91 atoms): 751 s on 16 vCPUs (AMD EPYC).", "rev-vdW-DF2 relaxation of a slab in our DFT code (87 atoms): 33 s on 16 vCPUs (AMD EPYC).", "rev-vdW-DF2 single point on a slab in our DFT code, with a search for lower electronic states, 3 runs (87 to 91 atoms): 16 to 177 s each on 16 vCPUs (AMD EPYC).", "r²SCAN+rVV10 single point on a slab in our DFT code, with a search for lower electronic states, 2 runs (87 to 91 atoms): 126 to 204 s each on 16 vCPUs (AMD EPYC, Intel Xeon).", "optB88-vdW single point on a slab in our DFT code, with a search for lower electronic states, 2 runs (87 to 91 atoms): 36 to 52 s each on 16 vCPUs (AMD EPYC).", "RPBE single point on a slab in our DFT code, with a search for lower electronic states, 2 runs (87 to 91 atoms): 31 to 42 s each on 16 vCPUs (AMD EPYC).", "searches for saddles and their ends with a learned potential, and not DFT (91 atoms): 6 s on one shared H100.", "rev-vdW-DF2 force constants of an adsorbate by finite differences in our DFT code (91 atoms): 339 s on 16 vCPUs (AMD EPYC)."]}